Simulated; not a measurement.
{"material": "amorphous Zr₇₇Zn₁₃Nb₅Te₅ oxide", "nominal_atomic_percent": {"Nb": 1.73, "O": 65.46, "Te": 1.73, "Zn": 4.49, "Zr": 26.6}, "how_its_cells_were_made": "The learned potential PET-MAD-S 1.6 cooled 6 melts of about 100 atoms (starting temperature 3600 to 4300 K) at 80 to 94 K/ps, with its pressure corrected to DFT's, to 45% of their starting temperature, and then to 300 K in a few ps. VASP, in r²SCAN+rVV10 without spin, then relaxed each glass's atoms and volume at 0 K. Springs kept the hot anions from pairing. So fast a quench leaves more disorder than a real glass has, and the composition may really crystallise or unmix.", "cell": "Number 3 of 6. One cell's values scatter about the glass's.", "atoms_in_the_cell": {"Nb": 2, "O": 65, "Te": 2, "Zn": 4, "Zr": 26}, "structure": {"method": "A learned potential's quench, last relaxed in r²SCAN+rVV10 by our DFT code.", "cubic_cell_side_angstrom": 10.809, "positions_angstrom": {"Nb": [[1.0, 10.05, 7.34], [2.62, 10.05, 2.81]], "O": [[0.34, 4.69, 1.04], [0.04, 7.44, 0.19], [5.45, 2.03, 2.86], [7.74, 8.16, 2.18], [5.33, 2.77, 0.02], [8.4, 10.56, 7.31], [2.58, 8.66, 10.32], [7.82, 3.65, 6.43], [8.66, 6.58, 8.93], [5.33, 10.3, 6.59], [7.6, 9.06, 5.09], [6.87, 2.0, 8.21], [0.34, 1.52, 0.65], [6.98, 4.29, 1.51], [2.55, 6.46, 4.69], [2.87, 5.5, 7.57], [0.97, 9.92, 1.79], [9.51, 9.61, 0.67], [9.23, 1.99, 9.04], [0.56, 8.46, 8.61], [8.79, 6.14, 0.95], [7.29, 8.89, 9.71], [6.15, 7.0, 0.36], [5.26, 9.54, 0.75], [3.37, 8.47, 2.33], [3.97, 10.79, 4.17], [5.39, 5.41, 6.2], [10.58, 8.73, 6.28], [4.37, 7.05, 9.36], [2.98, 3.62, 1.27], [6.96, 0.77, 0.01], [10.32, 0.58, 3.78], [8.5, 6.37, 6.17], [9.03, 5.86, 3.27], [5.13, 2.23, 5.9], [10.6, 3.61, 3.62], [0.72, 0.06, 9.02], [0.74, 6.86, 2.75], [2.47, 8.43, 7.05], [1.42, 3.26, 8.68], [4.94, 10.8, 9.03], [4.78, 5.92, 2.19], [9.05, 3.97, 10.57], [2.0, 1.54, 3.44], [10.72, 0.57, 6.35], [2.18, 3.04, 5.63], [3.39, 0.42, 1.51], [7.95, 10.75, 2.53], [8.72, 2.16, 1.75], [0.18, 5.82, 5.78], [1.92, 9.3, 4.55], [8.18, 1.12, 5.16], [4.13, 3.97, 3.76], [0.54, 5.87, 8.52], [10.05, 8.65, 3.77], [2.56, 6.22, 0.53], [2.97, 1.71, 10.14], [6.52, 4.64, 9.0], [10.31, 3.24, 6.3], [6.39, 7.95, 7.57], [4.84, 7.87, 5.06], [2.59, 0.16, 6.84], [8.05, 3.57, 3.78], [4.15, 2.93, 8.06], [6.52, 6.16, 4.07]], "Te": [[1.86, 5.3, 2.01], [3.17, 3.48, 9.56]], "Zn": [[4.29, 1.05, 7.48], [9.89, 7.14, 7.43], [2.06, 1.9, 1.39], [0.25, 1.95, 9.59]], "Zr": [[6.98, 6.28, 2.14], [0.84, 7.53, 4.71], [4.41, 5.9, 4.44], [10.01, 5.73, 10.11], [2.39, 7.17, 8.63], [6.67, 9.99, 8.11], [3.83, 2.1, 4.45], [4.8, 0.69, 0.02], [6.59, 6.75, 9.21], [3.82, 9.42, 5.71], [0.51, 2.12, 4.74], [7.28, 9.61, 0.81], [7.41, 1.71, 3.4], [9.78, 7.67, 2.0], [6.84, 7.4, 5.66], [9.94, 0.45, 1.84], [5.94, 3.77, 7.17], [1.33, 4.49, 6.91], [7.47, 2.74, 10.07], [5.01, 3.78, 1.83], [0.7, 9.31, 10.49], [9.26, 10.06, 5.15], [9.12, 4.7, 5.14], [9.23, 4.14, 1.99], [8.71, 1.84, 7.11], [4.17, 7.64, 0.56]]}}, "density": {"method": "The volume that VASP's r²SCAN+rVV10 gave after the learned potential's quench.", "known_error": "It was 4% from the measured density (root mean square) in 45 oxide glasses and dense films.", "g_per_cm3": 5.41}, "thermal_conductivity": {"method": "Calculated by the harmonic theory of Allen and Feldman, in r²SCAN+rVV10 without spin, by our plane-wave PAW DFT code. That relaxed the cell's atoms again at its volume, to 0.003 eV/Å, and found its force constants by perturbation theory, at 500 eV and Γ. They were interpolated to 4×4×4 wavevectors, with the long-ranged forces of the Born charges. A mode's diffusivity sums its couplings to the others by the heat flux, and we gave that sum's delta function a Gaussian's standard deviation of 1.1 meV, which is four spacings of the lower half of the modes. The modes have Bose–Einstein statistics, and the structure is frozen at every temperature. Anharmonicity, the long free paths of sound waves, any electrons' heat and a film's interfaces are left out.", "known_error": "It usually reads low, and it failed its check on films. For about 55 bulk oxide glasses at room temperature, it gave a median 0.8 of the measured value, and 0.65 to 1.1 for eight in ten. About a quarter of those were measured as diffusivities, which we multiplied by our own heat capacities. For 19 oxide and nitride films the median was 0.8 too, but that range was 0.5 to 1.6, and it predicted the changes between one laboratory's films no better than assuming none. In–Zn and In–Ga–Zn oxides read 0.45 to 0.75, and no oxide of Hf or Zr could be checked. Other temperatures are nearly unchecked, and the cold values can be much lower still, as Si₃N₄'s was at 100 K.", "at_300_k_w_per_m_k": 0.966, "along_x_y_and_z_at_300_k_w_per_m_k": [0.969, 0.962, 0.966], "by_temperature_w_per_m_k": {"100 K": 0.473, "150 K": 0.665, "200 K": 0.802, "250 K": 0.898, "300 K": 0.966, "400 K": 1.05, "500 K": 1.1, "600 K": 1.12}}, "dielectric_response": {"method": "Perturbation theory in r²SCAN+rVV10 by our DFT code, on a shifted 2×2×2 mesh, with the ions' part from the harmonic modes at Γ. One soft mode can dominate that part in a cell.", "known_error": "These weren't themselves checked against measurements. In 356 oxide cells both constants were a median 2% above those of a method in VASP, whose static constant erred by about 25% against measured oxides. That one was 1.6 to 1.8 times too high for five of nine films with much La or Zr, and only 0.4 to 0.6 of the four highest measured constants, those of Nb₂O₅, SrTa₂O₆, LaLuO₃ and a bismuth borate.", "electronic_dielectric_constant": 4.63, "static_dielectric_constant": 23.2, "mean_born_charges_e": {"Nb": 5.79, "O": -2.54, "Te": 4.35, "Zn": 2.38, "Zr": 5.21}}, "run_times": ["r²SCAN+rVV10 relaxation, perturbation theory with a field and Allen–Feldman sums in our DFT code (99 atoms): 488 s on 16 vCPUs (AMD EPYC)."]}